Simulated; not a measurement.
{"formula": "Li2CoCr2O6", "space_group": "C2/m", "property": "Bader charges", "method": {"name": "r²SCAN+U (U = 2.3 eV on Co and 1 eV on Cr), with Bader's analysis of the density", "program": "our DFT code", "known_error": "In our tests on over 100 crystals, our DFT code's and VASP's mean charges of an element differed by 0.01 e in the median, and by about 0.3 e at most, in perchlorates, where our DFT code's match a calculation with all the electrons."}, "notes": ["Sites are numbered by element in the order of the structure's list, and are given only where an element's atoms differ by 0.05 e or more.", "A Bader charge is not an oxidation state: in a salt it's usually smaller, and in an alloy it also counts how the atoms share the space.", "Our own script averages the atoms' charges, and gives any maximum of the density on a bond between two like atoms of a non-metal or metalloid to those atoms.", "Electrons between the atoms, as in an electride, count as an atom's unless the density has a maximum there.", "The remaining notes are on the crystal's structure and ground state.", "r²SCAN+U can choose the wrong magnetic order, or give one to a crystal that really has none."], "caution": "The crystal's structure or ground state is in some doubt; see the notes after the results.", "structure": {"cell": {"a": 12.614, "b": 2.873, "c": 5.808, "beta": 104.84}, "sites": [["Li", "4i", 0.3474, 0, 0.1855], ["Co", "2a", 0, 0, 0], ["Cr", "4i", 0.3392, 0, 0.6662], ["O", "4i", 0.1579, 0, 0.1001], ["O", "4i", 0.1765, 0, 0.5689], ["O", "4i", 0.4934, 0, 0.7817]], "relaxed_in": "r²SCAN+U (U = 2.3 eV on Co and 1 eV on Cr)", "starting_structure": "a calculated one from the Materials Project"}, "values": {"mean_charges_e": {"Li": 0.91, "Co": 1.46, "Cr": 1.94, "O": -1.19}, "charges_of_unlike_sites_e": {"O1": -1.24, "O2": -1.25, "O3": -1.08}, "mean_basin_volumes_Å3": {"Li": 3.0, "Co": 7.1, "Cr": 7.1, "O": 12.4}}, "ground_state": {"method": "r²SCAN+U", "program": "our DFT code", "energy_above_hull_meV_per_atom": 75, "magnetic_order": "ferromagnetic", "kind_of_order_is_decided_in_this_method": false}, "notes_on_the_results": {"notes": ["The remaining notes are on the crystal's structure and ground state.", "The magnetic order is undecided, since the lowest states are too close to rank with confidence.", "The ground state's Fermi level lies about 0.5 eV below a gap of about 2.1 eV, with 1 hole between them for every 11 atoms.", "The crystal comes out as a metal with its U, which suits insulators: a U favours moments, and an order of charges or orbitals that would open a gap can be missed."]}, "run_times": {"this_property": ["Our DFT code, r²SCAN+U single point with Bader charges (11 atoms, 960 k-points, spin-polarised): 1.9 min on 16 vCPUs (Intel Xeon)."]}}